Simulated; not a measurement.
{"formula": "La2Rh4Sb3Te", "space_group": "P-4m2", "property": "relaxed structure and formation energy", "method": {"name": "r²SCAN", "program": "dft", "known_error": "On compounds other than oxides and halides in our tests, it missed measured formation enthalpies by 0.06 eV per atom and volumes by 1.6% on average. Its competing phases and elements may have used any of our builds. Put on one zero, their energies agreed within 0.13 meV per atom in nine of ten, but about one magnetic run in fifty ended in another state."}, "notes": ["A learned potential took the relaxation's first steps, and DFT finished it. No distortion of lower symmetry was looked for, except any that an order of spins or orbitals brings, so the crystal may be unstable against one.", "The values with spin–orbit coupling rest on a further run, with no atom moved and the spins started along c. All the others leave it out.", "The hull is built from a list of measured and predicted phases of these elements, in the same method. Most of those were relaxed by a learned potential and then loosely by DFT, which in a few left the potential's cell as it was.", "In our tests the cohesive energies of 22 transition metals missed by 0.4 eV per atom on average, and a compound carries its elements' errors in proportion.", "The states at the Fermi level are averaged over about 0.1 eV.", "A label such as Rh1 counts that element's sites, in the structure's order.", "Our list of phases has no other structure of this formula, so none was compared.", "The magnetic orders were compared without spin–orbit coupling, which is strong on Rh, and can change which is lowest."], "caution": "Some of these results are doubtful; see the notes after them.", "values": {"formation_energy_eV_per_atom": -0.916, "energy_above_hull_meV_per_atom": 83, "cohesive_energy_eV_per_atom": 4.87, "band_gap_eV": 0.0, "states_at_fermi_level_per_eV_per_atom": 0.66, "unenhanced_sommerfeld_coefficient_mJ_per_K2_per_mol_of_atoms": 1.56, "density_g_per_cm3": 8.93, "volume_Å3_per_atom": 21.98, "magnetic_order": "antiferromagnetic", "kind_of_order_is_decided_in_this_method": false, "net_moment_μB_per_formula_unit": 0.0, "formation_energy_with_spin_orbit_eV_per_atom": -0.91, "band_gap_with_spin_orbit_eV": 0.0, "states_at_fermi_level_with_spin_orbit_per_eV_per_atom": 0.66, "dimensions_of_bonding": 3, "is_polar": false, "nearest_neighbours_Å": {"Rh–Sb": 2.6, "Rh–Te": 2.61, "La–Rh": 3.42}, "neighbours": {"La": "8 Rh (4 at 3.42 and 4 at 3.55 Å), 6 Sb (4 at 3.46 and 2 at 3.51 Å) and 2 Te at 3.51 Å [1 more Sb at 3.89 Å]", "Rh1 and Rh2": "4 Sb at 2.67 Å, 4 Rh at 3.26 Å and 4 La at 3.42 Å", "Rh3": "3 Sb (1 at 2.60 and 2 at 2.61 Å), 2 Te at 2.61 Å and 4 La at 3.55 Å", "Sb1": "4 Rh at 2.61 Å and 4 La at 3.51 Å", "Sb2": "5 Rh (1 at 2.60 and 4 at 2.67 Å) and 4 La at 3.46 Å [1 more La at 3.89 Å]", "Te": "4 Rh at 2.61 Å and 4 La at 3.51 Å [distorted TeRh₄La₄ triangular dodecahedron]"}, "lowest_mixture_of_other_formulas": [{"formula": "LaRh3Sb2", "space_group": "C2/m", "share_of_atoms": 0.4, "formation_energy_eV_per_atom": -0.821, "structure_is_from": "Alexandria"}, {"formula": "LaRh2Sb2", "space_group": "P4/nmm", "share_of_atoms": 0.25, "formation_energy_eV_per_atom": -0.944, "structure_is_by_analogy": true}, {"formula": "LaRh6Sb4", "space_group": "P-6m2", "share_of_atoms": 0.183, "formation_energy_eV_per_atom": -0.661, "structure_is_from": "OQMD"}, {"formula": "La2Te3", "space_group": "Pnma", "share_of_atoms": 0.167, "formation_energy_eV_per_atom": -1.886, "structure_is_by_analogy": true}], "energy_above_that_mixture_meV_per_atom": 83}, "structure": {"cell": {"a": 4.606, "c": 10.361}, "sites": [["La", "2g", 0, 0.5, 0.2444], ["Rh", "1a", 0, 0, 0], ["Rh", "1b", 0.5, 0.5, 0], ["Rh", "2g", 0, 0.5, 0.6188], ["Sb", "1c", 0.5, 0.5, 0.5], ["Sb", "2g", 0, 0.5, 0.8693], ["Te", "1d", 0, 0, 0.5]], "relaxed_in": "r²SCAN", "before_relaxation": {"source": "a calculated one from the Alexandria database", "space_group": "P-4m2", "cell": {"a": 4.637, "c": 10.359}, "sites": [["La", "2g", 0, 0.5, 0.2446], ["Rh", "1a", 0, 0, 0], ["Rh", "1b", 0.5, 0.5, 0], ["Rh", "2g", 0, 0.5, 0.6202], ["Sb", "1c", 0.5, 0.5, 0.5], ["Sb", "2g", 0, 0.5, 0.8704], ["Te", "1d", 0, 0, 0.5]]}}, "notes_on_the_results": {"notes": ["The formation energy is relative to double hcp La, fcc Rh, rhombohedral Sb and trigonal Te.", "The magnetic order is undecided, since the lowest states are too close to rank with confidence. DFT often gives a metal weak moments that the real one lacks, so this one's may not be real."]}, "run_times": {"relaxation_and_ground_state": ["The learned potential PET-MAD, first guess at the structure, which DFT may not use (10 atoms): 8 s on 4 vCPUs (Intel Xeon).", "r²SCAN single point, 19 runs: from 15 s (10 atoms, 144 k-points, light settings) to 2.1 min (20 atoms, 72 k-points, spin-polarised, light settings) on 4 vCPUs (Intel Xeon), summing to 16 min.", "r²SCAN single point, 9 runs (spin-polarised): from 17 s (10 atoms, 512 k-points) to 1.9 min (40 atoms, 48 k-points, light settings) on 16 vCPUs, summing to 6.0 min.", "r²SCAN relaxation, 5 runs: from 10 s (10 atoms, 192 k-points, 6 steps) to 37 s (20 atoms, 98 k-points, spin-polarised, 5 steps) on 16 vCPUs, summing to 2.0 min.", "r²SCAN single point, 6 runs (20 atoms, 72 k-points, spin-polarised, light settings): 49 s to 4.8 min each on 16 vCPUs, summing to 15 min.", "r²SCAN single point (10 atoms, 144 k-points, spin-polarised, light settings): 3.5 min on 4 vCPUs (Intel Xeon).", "r²SCAN single point with band energies (20 atoms, 256 k-points, bands at 75 k-points, spin-polarised): 67 s on 16 vCPUs (AMD EPYC).", "r²SCAN single point with density of states (20 atoms, 50 k-points, 400-point k-mesh for the density of states, spin-polarised): 28 s on 16 vCPUs (AMD EPYC).", "r²SCAN+SOC single point with density of states (20 atoms, 50 k-points, 400-point k-mesh for the density of states): 73 s on 16 vCPUs (AMD EPYC).", "Together these used 8.2 vCPU-hours."]}}